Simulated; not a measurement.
{"formula": "Na4MgTeO6", "space_group": "C2", "property": "point defect", "of": {"defect": "O vacancy", "site": ["O", "4c", 0.225, 0.4811, 0.296]}, "method": {"name": "HSE06 supercell at one k-point, with the atoms held where r²SCAN left them after a search in PBEsol, and corrected for its size", "program": "VASP 6.6.1, with our DFT code for the band gap and the permittivities, and pydefect 0.10.1 for the correction", "known_error": "Seven anion vacancies' levels were 0.5 eV from measured ones on average."}, "notes": ["VASP then ran HSE06 on three of the defect's structures and on the perfect cell, with the atoms held. Those are the states that were stable in r²SCAN or might become so, and the hybrid hasn't tested any other charge. The valence-band top is the perfect cell's highest level, moved by r²SCAN's step from its k-point to the true top, and the gap of 4.6 eV is HSE06's by our DFT code. These values leave out spin–orbit coupling, which hardly changes the ground state's gap.", "The remaining notes are on the crystal's structure and ground state.", "The gap in r²SCAN is typically 20 to 30% too narrow, by our tests."], "caution": "Some of these results are doubtful; see the notes after them.", "structure": {"cell": {"a": 5.449, "b": 9.397, "c": 5.67, "beta": 109.25}, "sites": [["Na", "2a", 0, 0, 0], ["Na", "2a", 0, 0.3177, 0], ["Na", "2a", 0, 0.6637, 0], ["Na", "2b", 0, 0.1597, 0.5], ["Mg", "2b", 0, 0.8273, 0.5], ["Te", "2b", 0, 0.4927, 0.5], ["O", "4c", 0.2001, 0.6477, 0.7077], ["O", "4c", 0.225, 0.4811, 0.296], ["O", "4c", 0.2361, 0.351, 0.709]], "relaxed_in": "r²SCAN", "starting_structure": "a guess, made by putting other elements into another crystal's structure, and relaxing or resizing it with learned potentials"}, "values": {"host_band_gap_eV": 4.6, "stable_charges": [2, 1, 0], "further_charges_may_be_stable": true, "transition_levels": [{"charges": "+2/+1", "above_valence_band_eV": 2.05, "below_conduction_band_eV": 2.55}, {"charges": "+1/0", "above_valence_band_eV": 2.48, "below_conduction_band_eV": 2.12}]}, "ground_state": {"method": "r²SCAN", "program": "our DFT code", "energy_above_hull_meV_per_atom": 0, "magnetic_order": "none"}, "notes_on_the_results": {"notes": ["Charges from +2 to 0 were calculated, in a supercell of 96 atoms whose images lie 10.9 Å apart. There, at one mean-value k-point, away from Γ, VASP relaxed eight defect structures with PBEsol, and then, with r²SCAN, the best at each charge that the defect held. A relaxation stops, often at its first step in the second functional, once it is predicted to gain under 4 meV more in the first or 8 meV in the second, and that gain is counted. One that runs out of steps may have up to 50 meV left. The size correction (after Kumagai and Oba) uses a static permittivity of 6.8 to 10.8 by axis. Of three sites it is on the one that is lowest at a charge of +2, by 0.10 and 0.42 eV in PBEsol. Its other charges were started only there, and on another site its levels may differ.", "As the Fermi level rises through the gap, the defect's charge goes from +2 to +1, then 0. (+2/+1) lies 2.05 eV above the valence-band top and 2.55 eV below the conduction-band bottom. (+1/0) lies 2.48 eV above the valence-band top and 2.12 eV below the conduction-band bottom. No negative state was found to be stable in the gap.", "Counting from the valence-band top, the study from r²SCAN's energies, in the same gap, has (+2/+1) at 1.96 eV; (+1/0) at 2.47 eV.", "At a charge of +2, its nearest Te (at first 1.95 Å away) moves about 0.25 Å outwards, its nearest Mg (at first 2.13 Å away) moves about 0.25 Å outwards, and its 2 nearest Na (at first 2.30 Å away) move about 0.1 Å outwards. At a charge of +1, with one unpaired electron and 94% of the atoms' spin on four O and one Te, its nearest Te (at first 1.95 Å away) moves about 0.05 Å outwards, its nearest Mg (at first 2.13 Å away) moves about 0.25 Å outwards, and its 2 nearest Na (at first 2.30 Å away) move about 0.1 Å outwards. At a charge of 0, its nearest Te (at first 1.95 Å away) moves about 0.15 Å inwards, its nearest Mg (at first 2.13 Å away) moves about 0.2 Å outwards, and its 2 nearest Na (at first 2.30 Å away) move about 0.05 Å outwards.", "At a charge of 0, HSE06 leaves a force of 1.1 eV/Å, net of any in the perfect cell, on an atom, so that state might gain up to some tenths of an eV by relaxing.", "No run was made at a negative charge, since the search stops where PBEsol shows no level of the defect's own for more electrons, so such a state isn't ruled out.", "HSE06 often makes so wide a gap too narrow, by a few tenths of an eV or, in the widest, by over 2 eV, so levels may lie further from one edge or both than is given, and one just inside the true gap may be missed.", "Another form of this crystal is 1 meV per atom lower, so this one may be unstable to a distortion that this supercell can't hold."]}, "run_times": {"this_property": ["Our DFT code, r²SCAN single point (12 atoms, 84 k-points): 12 s on 4 vCPUs (Intel Xeon).", "Our DFT code, HSE06 single point with band energies (12 atoms, 36 k-points, bands at 1 k-point): 48 s on 16 vCPUs (Intel Xeon).", "Our DFT code, r²SCAN single point with band energies (12 atoms, 135 k-points, bands at 4 k-points): 17 s on 4 vCPUs (Intel Xeon).", "Our DFT code, r²SCAN DFPT Γ-point phonons, permittivity and Born charges with their ground state (12 atoms, 84 k-points, further k-points of its own for the field's response): 41 s on 16 vCPUs (Intel Xeon).", "pydefect, finite-size charge corrections, 10 runs: 1 to 3 s each on 4 vCPUs, summing to 20 s.", "Its runs, timed or not, include those on the perfect crystal, and the semilocal search for the defect's structures."]}}